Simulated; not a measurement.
{"formula": "Rb2In3", "space_group": "I4/mmm", "property": "lattice thermal conductivity", "of": {"temperature_K": 600}, "method": {"name": "the phonons' Boltzmann equation with three-phonon, four-phonon and isotope scattering, and wave-like tunnelling between branches, on forces from r²SCAN", "program": "The DFT code, phono3py 4.13 and FourPhonon 1.3, with our own scripts for the force constants", "known_error": "In our tests near 300 K, some in PBEsol, crystals that were too anharmonic for this method or had imaginary modes came out at 0.3 to 4 times the measured value."}, "notes": ["An element's sites are numbered in the order in which the structure lists them.", "Wavevectors q are in the reciprocal axes of the conventional cell."], "caution": "Some of these results are doubtful; see the notes after them.", "values": {"conductivity_W_per_m_K": null}, "structure": {"cell": {"a": 6.914, "c": 15.941}, "sites": [["Rb", "4d", 0, 0.5, 0.25], ["Rb", "4e", 0, 0, 0.3905], ["In", "4e", 0, 0, 0.1468], ["In", "8i", 0.2956, 0, 0]], "relaxed_in": "r²SCAN", "starting_structure": "a calculated one from the Materials Project"}, "ground_state": {"method": "r²SCAN", "program": "dft", "energy_above_hull_meV_per_atom": 0, "magnetic_order": "none"}, "notes_on_the_results": {"notes": ["The conductivity isn't settled, since in displacements as large as thermal motion's at 600 K the cubic forces are 34.7% of the harmonic ones, and we trust force constants of the lattice at rest only up to 30%. The fitted force constants give no imaginary phonon.", "Its phonons' widths are on average 50.4% of their frequencies, counting none as over 100%, where we trust this perturbation theory only up to 8%. Without four-phonon scattering, whose calculated rates are unsure once they are so high, the mean width would be 29.4%. The solution itself came to 0.17 W/(m K), as a mean over directions. That and the figures below may be far off, and count as no values. In our tests, crystals that were too anharmonic mostly came out at 0.4 to 0.9 times their measured conductivities, but CuI at 4 times. The force constants were fitted to the forces in 82 randomly displaced supercells, without the long-range forces of Born charges, which couldn't be calculated.", "By direction, the solution came to 0.19 W/(m K) in the plane of a and b, and 0.14 along c.", "The heat capacity is 1.08 MJ/(m³ K). In displacements as large as classical thermal motion's, the cubic forces are 35% of the harmonic ones. The strongest bonds set that figure, which says little of a loosely held atom. Over all the modes, most of which carry little heat, the phonons' widths are on average 50.4% of their frequencies, and would be 29.4% without four-phonon scattering. Four-phonon collisions make 47% of the scattering of those that carry the heat.", "Half of the heat is carried by phonons below 31 cm⁻¹, and nine tenths below 131, in a spectrum that reaches 200. Half is carried by free paths of over 0.39 nm, in modes that hold 2.9% of the heat capacity. Half is carried by phonons that are faster than 1.3 km/s, and half by those that live longer than 0.36 ps. These medians follow whichever modes still carry the heat, so more scattering can raise them.", "By frequency, in steps of 20 cm⁻¹ from zero, the shares of the heat are 34, 25, 12, 8, 4, 5, 2, 2 and 5%, with 2% above 180. By branch, counted from the lowest at each wavevector, the first 6 carry 15, 17, 6, 7, 2 and 10%, and the other 24 together 43%.", "These are the 8 modes with the largest shares of the heat on this mesh of 810 wavevectors, each with its number of equivalent wavevectors, its frequency, speed and lifetime, and their joint share: branch 2 at q = (1/9, 0, 1/5), ×8, 12 cm⁻¹, 1.8 km/s, 3.3 ps, 3.4%; branch 2 at q = (1/9, 0, 0), ×4, 8 cm⁻¹, 1.4 km/s, 7.3 ps, 3.3%; branch 1 at q = (1/9, 0, 1/5), ×8, 9 cm⁻¹, 1.3 km/s, 5.2 ps, 3.1%; branch 2 at q = (1/9, 1/9, 0), ×4, 16 cm⁻¹, 2.0 km/s, 3.0 ps, 2.0%; branch 4 at q = (1/9, 0, 0), ×4, 18 cm⁻¹, 3.3 km/s, 0.80 ps, 1.9%; branch 3 at q = (0, 0, 1/5), ×2, 11 cm⁻¹, 2.6 km/s, 3.8 ps, 1.8%; branch 2 at q = (0, 0, 1/5), ×2, 6 cm⁻¹, 1.5 km/s, 11 ps, 1.8%; branch 1 at q = (0, 0, 1/5), ×2, 6 cm⁻¹, 1.5 km/s, 11 ps, 1.8%. The modes nearest Γ also stand for the longer waves that the mesh misses, so their shares, and those of the lowest frequencies, depend on the mesh. The four-phonon rates are sampled at random, so the lifetime and share of a mode that is scattered mostly that way can be far off.", "It would be 39% higher without four-phonon scattering, the same with one isotope of each element, and the same by relaxation times. Tunnelling between modes gives 70% of it, or 0.12 W/(m K), which is left out of the shares of the heat above. Our own correction for the longest sound waves, which phono3py's mesh samples poorly, gives 3% of the conductivity. In grains of 100 nm, whose walls scatter every phonon, it is 0.17 W/(m K), or 100% as much. That includes 0.12 W/(m K) of tunnelling, which was calculated again with the walls' scattering added to the modes' widths. Of the heat in those grains, tunnelling aside, half is carried below 32 cm⁻¹ and nine tenths below 133, and the lowest three branches carry 37%. With tunnelling, the conductivity within such a grain is 0.18 W/(m K) along a, 0.18 along b and 0.14 along c. Tunnelling isn't calculated again for the mean values without four-phonon scattering and with one isotope of each element, but is held at 0.12 W/(m K).", "By the fitted force constants, the lowest optical mode at Γ is 17 cm⁻¹, moving the atoms mostly perpendicular to c, with 62% of its kinetic energy on Rb (45% on Rb2 and 18% on Rb1) and 38% on In (22% on In1 and 16% on In2); and the lowest mode of the waves that double the cell, at q = (1/2, 1/2, 0), is 11 cm⁻¹, moving the atoms mostly along c, with 100% of its kinetic energy on In (100% on In2). Under 40 cm⁻¹ the fit can be off by tens of cm⁻¹, and can hide a weak instability. A mode can be low because its atoms are heavy, so these shares needn't show which atom is held most loosely.", "At 600 K its phonons are strongly damped. Heat then also shifts their frequencies, which is left out, and can change the value by a third or more.", "A separate calculation of its harmonic spectrum, by frozen waves, found no imaginary mode at its own wavevectors.", "The remaining notes are on the crystal's structure and ground state.", "In r²SCAN, a gap as narrow as this crystal's is often half the real one, or less."]}, "run_times": {"this_property": ["Drawing of randomly displaced supercells: 1 s on 4 vCPUs (AMD EPYC).", "r²SCAN single point, 66 runs: from 7 s (30 atoms, 2×2×2 k-mesh) to 29 s (50 atoms, 12 k-points) on 16 vCPUs (AMD EPYC), summing to 15 min.", "r²SCAN single point, 20 runs: from 18 s (30 atoms, 6 k-points) to 24 s (40 atoms, 4 k-points) on 4 vCPUs (AMD EPYC), summing to 7.0 min.", "phono3py and FourPhonon, phonon Boltzmann transport with three-phonon scattering and randomly sampled four-phonon processes, after a fit of force constants to given forces (10 atoms, 810 three-phonon q-points): 3.9 min on 16 vCPUs (Intel Xeon).", "Together these used 5.4 vCPU-hours."]}}